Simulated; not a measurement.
{"conductor": "Ta2Si (CuAl2 type)", "space_group": "I4/mcm (140)", "shape": "a free-standing wire along [001]", "atoms_in_the_bare_cut's_repeat": "Ta6Si4", "nominal_diameter_nm_at_r²SCAN's_lattice": 0.64, "series": ["The wires of Ta2Si (CuAl2 type) along [001]"], "about": "The ballistic conductance counts the channels that are open along the current, with the atoms at rest. It's the most that this perfect periodic structure could pass, with ideal contacts, and isn't a resistivity: a real line conducts far less once it's longer than a mean free path, and roughness can scatter its surface's states most.", "method": "Plane-wave PAW DFT in VASP, in r²SCAN, PBEsol, RPBE and PBEsol+SOC, at 450 eV, with the datasets Si and Ta_pv, about 11 Å of vacuum and no dipole correction. The structure is r²SCAN's, and in PBEsol and RPBE it's scaled evenly to that method's own bulk volume, without being relaxed again. PBEsol+SOC adds spin–orbit coupling to PBEsol's converged potential from a run with no spin, without further self-consistency. The self-consistent run, which gives the work function, has a Gaussian smearing of 0.06 eV, and k-points that span 60 Å or more. In its fixed potential we took the bands and their slopes at 52 k-points in r²SCAN, on a mesh that is 4 times as fine near the Fermi level. Our own script then continued each level linearly across its cell of that mesh, found the chemical potential at 300 K, and averaged the number of open channels over the electrons' energies. The bulk's values are calculated likewise, along the same direction. The nominal diameter and cross-section are those of a cylinder that holds the conductor's atoms at the bulk's mean volume for an atom. The excess energy is at 0 K, over as much of the bulk crystal as its atoms make, with the rest as diamond Si. That is a lower bound, as the conductor may form a richer compound before it can stand beside that element. 1 fΩ m² is 10⁻¹⁵ Ω m², and one quantum is 77.5 µS.", "structure_found_by": "Of the round cuts of about this diameter through the crystal, we took the one that breaks the fewest bonds for its girth and keeps near the formula, by a count of bonds and not by DFT. It keeps r²SCAN's bulk lattice along its axis, in the shortest repeat. PBEsol relaxed all its atoms, both as cut and from a shaken start with no symmetry. The shaken one ended no lower, to within 5 meV, so r²SCAN then relaxed the other. Longer repeats and other packings weren't searched, so it needn't be the lowest form, and a real wire might reconstruct or break up. r²SCAN's relaxation has 0.1 eV of smearing, and k-points that span 80 Å or more. With those it also tried a start with parallel moments and one with mixed signs. The cell is 0.050 eV lower with moments, so it was relaxed again with them, and the other methods start from those. Each method's final run also started from larger moments, whose state is taken, with no further relaxation, if it's over 3 meV lower. r²SCAN was also searched again with its final run's settings, from parallel and mixed moments, and the lowest settled state is taken if it's over 3 meV lower, in that method alone and with no further relaxation. Another magnetic order may be lower still.", "tests": "Our sums gave free electrons' exact conductance within 1% in one, two and three dimensions, but they can miscount at a node or a small gap, usually upwards, unless the mesh there is very fine. Several metals' bulk conductances are within about 1% of those that a second code, our DFT code, gave by another method, and CoSi's and CuAl2's within 3%. A finer mesh moved most tested bulks' by at most about 1%. In six wires, of Cu, Ru, Mo, NiAl, CoSi and NbAs, a cutoff of 600 eV, 5 Å more vacuum or denser k-points in the self-consistent run moved r²SCAN's conductance by at most 1.3%, its excess energy by 0.2% and its work function by 0.09 eV (2%). Two other settings matter more. ", "lab_check": "The conductance hasn't been checked against measurements. The work functions missed our check, on 24 clean faces of ten elements, in films of 1.5 nm or more, against Derry, Kern and Worth's recommended values (as arXiv:1902.07811 quotes them). On average r²SCAN's were 0.28 eV (5.9%) off, PBEsol's 0.20 eV (4.2%) and RPBE's 0.41 eV (8.7%), mostly too low, where our mark was 5%. Their changes between faces were 38 to 43% off, against a mark of 35%, though about 89% had the right sign.", "doubts": ["Some of these results are doubtful; see the notes after them."], "results": {"r²SCAN": {"ballistic_conductance_along": {"[001]": {"in_quanta_of_2e2_over_h": 0.0025, "per_area_of_the_cross_section_per_fOhm_m2": 0.0006, "the_bulk's_per_fOhm_m2": 0.518, "over_the_bulk's": 0.0012, "quanta_with_the_chemical_potential_shifted_by_eV": {"-0.2": 1.67, "-0.1": 0.0767, "+0.1": 0.04, "+0.2": 0.895}, "conductivity_over_the_bulk's_if_all_states_had_one_lifetime": 0.0004}}, "gap_eV": 0.38, "density_of_states_at_the_chemical_potential_per_eV_and_atom_of_the_conductor": 0.0024, "the_bulk's_density_of_states": 0.48, "work_function_eV": 3.75, "excess_energy_eV_per_atom": 1.719, "excess_energy_per_nominal_surface_J_m2": 2.73, "moments_in_the_atoms'_spheres_muB": {"least": -0.18, "most": 0.18, "sum": 0.0}}, "PBEsol": {"lengths_scaled_by": 0.9956, "ballistic_conductance_along": {"[001]": {"in_quanta_of_2e2_over_h": 0.342, "per_area_of_the_cross_section_per_fOhm_m2": 0.0844, "the_bulk's_per_fOhm_m2": 0.501, "over_the_bulk's": 0.168, "quanta_with_the_chemical_potential_shifted_by_eV": {"-0.2": 2.21, "-0.1": 1.72, "+0.1": 0.923, "+0.2": 1.07}, "percent_in_the_up_spin": 50, "conductivity_over_the_bulk's_if_all_states_had_one_lifetime": 0.0588}}, "gap_eV": 0.09, "density_of_states_at_the_chemical_potential_per_eV_and_atom_of_the_conductor": 0.189, "the_bulk's_density_of_states": 0.499, "work_function_eV": 3.91, "excess_energy_eV_per_atom": 1.749, "excess_energy_per_nominal_surface_J_m2": 2.8, "moments_in_the_atoms'_spheres_muB": {"least": -0.05, "most": 0.05, "sum": 0.0}}, "RPBE": {"lengths_scaled_by": 1.009, "ballistic_conductance_along": {"[001]": {"in_quanta_of_2e2_over_h": 0.0672, "per_area_of_the_cross_section_per_fOhm_m2": 0.0161, "the_bulk's_per_fOhm_m2": 0.497, "over_the_bulk's": 0.0325, "quanta_with_the_chemical_potential_shifted_by_eV": {"-0.2": 2.52, "-0.1": 0.959, "+0.1": 0.663, "+0.2": 1.0}, "conductivity_over_the_bulk's_if_all_states_had_one_lifetime": 0.0095}}, "gap_eV": 0.2, "density_of_states_at_the_chemical_potential_per_eV_and_atom_of_the_conductor": 0.0558, "the_bulk's_density_of_states": 0.529, "work_function_eV": 3.77, "excess_energy_eV_per_atom": 1.512, "excess_energy_per_nominal_surface_J_m2": 2.36, "moments_in_the_atoms'_spheres_muB": {"least": -0.09, "most": 0.09, "sum": 0.0}}, "PBEsol+SOC": {"lengths_scaled_by": 0.9956, "ballistic_conductance_along": {"[001]": {"in_quanta_of_2e2_over_h": 1.09, "per_area_of_the_cross_section_per_fOhm_m2": 0.269, "the_bulk's_per_fOhm_m2": 0.324, "over_the_bulk's": 0.83, "quanta_with_the_chemical_potential_shifted_by_eV": {"-0.2": 0.896, "-0.1": 1.85, "+0.1": 1.01, "+0.2": 1.15}, "conductivity_over_the_bulk's_if_all_states_had_one_lifetime": 0.438}}, "density_of_states_at_the_chemical_potential_per_eV_and_atom_of_the_conductor": 0.369, "the_bulk's_density_of_states": 0.335}}, "agreement_on_the_conductance_per_area": {"[001]": {"range_across_methods_as_percent_of_their_mean": 290, "it_is": "below the bulk's in every method"}}, "inside_the_wire": {"about": "In r²SCAN.", "a_bond_joins_atoms_of_the_ideal_cut_within_A": 3.16, "percent_of_the_bulk's_bonds_lost": 41, "mean_change_in_a_bond's_length_percent": -1.7, "widest_distance_across_between_nuclei_A": 4.6, "percent_of_atoms_that_lost_a_bond": 100}, "structure_in_r²SCAN": {"repeat_A": [[5.0566, 0.0, 0.0]], "currents'_directions": {"[001]": [1.0, 0.0, 0.0]}, "atoms_A": [["Ta", 2.528, 3.114, 7.015], ["Ta", 0.0, 4.986, 7.015], ["Si", 3.792, 4.05, 4.836], ["Si", 1.264, 4.05, 4.836], ["Ta", 0.0, 2.126, 5.789], ["Ta", 2.528, 5.974, 5.789], ["Si", 1.264, 4.05, 9.193], ["Si", 3.792, 4.05, 9.193], ["Ta", 0.0, 2.126, 8.241], ["Ta", 2.528, 5.974, 8.241]], "their_moments_muB": [0.01, -0.01, 0.0, 0.0, -0.18, 0.18, 0.0, 0.0, -0.18, 0.18]}, "notes_on_the_results": {"doubts": ["It has moments in r²SCAN, unlike the bulk in these runs. r²SCAN tends to overestimate a metal's moments, so they may be too large or spurious.", "The methods differ by over half on the largest moment, which is part of their spread.", "PBEsol's state has some spin, which PBEsol+SOC leaves out, so their difference needn't have the size, or even the sign, of spin–orbit coupling's own effect.", "In r²SCAN, PBEsol and RPBE it has a gap, so only thermal carriers conduct, and their number is very unsure, as these functionals usually underestimate gaps. The work function is then counted from within that gap.", "In PBEsol+SOC the conductance changes by over half within 0.1 eV of the chemical potential, so a small error in the levels would move it much."]}, "run_times": ["r²SCAN relaxation of a bulk crystal, in VASP, 4 runs (2 to 6 atoms): 14 to 229 s each on 16 vCPUs (AMD EPYC, Intel Xeon).", "r²SCAN bands of a bulk crystal, in VASP (6 atoms): 368 s on 32 vCPUs (Intel Xeon).", "PBEsol relaxation of a bulk crystal, in VASP, 4 runs (2 to 6 atoms): 5 to 175 s each on 16 vCPUs (Intel Xeon).", "PBEsol bands of a bulk crystal, in VASP (6 atoms): 208 s on 32 vCPUs (Intel Xeon).", "RPBE relaxation of a bulk crystal, in VASP, 4 runs (2 to 6 atoms): 10 to 297 s each on 16 vCPUs (AMD EPYC, Intel Xeon).", "RPBE bands of a bulk crystal, in VASP (6 atoms): 155 s on 32 vCPUs (AMD EPYC).", "PBEsol bands with spin–orbit coupling of a bulk crystal, in VASP (6 atoms): 788 s on 32 vCPUs (Intel Xeon).", "PBEsol relaxation of a wire, in VASP, 2 runs (10 atoms): 89 to 102 s each on 16 vCPUs (AMD EPYC, Intel Xeon).", "r²SCAN relaxation of a wire, in VASP, 2 runs (10 atoms): 221 to 316 s each on 16 vCPUs (Intel Xeon).", "r²SCAN single point of a wire, in VASP, 5 runs (10 atoms): 220 to 785 s each on 16 vCPUs (AMD EPYC, Intel Xeon).", "r²SCAN bands of a wire, in VASP (10 atoms): 1,387 s on 16 vCPUs (Intel Xeon).", "r²SCAN single point of a bulk crystal, in VASP, 2 runs (2 to 6 atoms): 27 to 309 s each on 16 vCPUs (AMD EPYC, Intel Xeon).", "PBEsol bands of a wire, in VASP (10 atoms): 594 s on 16 vCPUs (Intel Xeon).", "PBEsol single point of a wire, in VASP (10 atoms): 162 s on 16 vCPUs (AMD EPYC).", "PBEsol single point of a bulk crystal, in VASP, 2 runs (2 to 6 atoms): 9 to 86 s each on 16 vCPUs (AMD EPYC, Intel Xeon).", "RPBE bands of a wire, in VASP (10 atoms): 932 s on 16 vCPUs (Intel Xeon).", "RPBE single point of a wire, in VASP (10 atoms): 154 s on 16 vCPUs (AMD EPYC).", "RPBE single point of a bulk crystal, in VASP, 2 runs (2 to 6 atoms): 9 to 67 s each on 16 vCPUs (AMD EPYC).", "PBEsol bands with spin–orbit coupling of a wire, in VASP (10 atoms): 1,069 s on 16 vCPUs (AMD EPYC)."]}